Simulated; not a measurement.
{"material": "monolayer SnO on Sc(0001)", "family": "contacts to monolayer semiconductors", "design": {"channel": "SnO", "contact": "Sc", "face": null}, "system": "monolayer SnO on Sc(0001)", "channel": "SnO", "contact": "Sc", "contact_structure": "hcp", "contact_face": "(0001)", "method": "One unstrained sheet on a slab of the contact, relaxed in r²SCAN+rVV10 by our DFT code, with 0.1 eV of Gaussian smearing, from a structure that the learned potential PET-MAD had chosen and relaxed. The free sheet's HSE06 band edges, with spin–orbit shifts from r²SCAN in VASP, are placed by the electrostatic potential at the sheet's innermost atoms. The values are the cells' weighted mean.", "check_against_measurements": {"summary": "Against published spectra of 18 monolayers on clean conductors (such as those of Bruix et al.), hole barriers were 0.20 eV off (root mean square, and 0.64 at worst), and the change from one channel to another 0.13 eV off, while three monolayer transistors' electron barriers (Xing et al. and Liu et al.) were 0.16 to 0.63 eV under the calculated ones. The change from one contact to another is much less sure: in those spectra it was 0.23 eV off, no better than predicting no change (0.20), and in devices, mostly of thicker flakes that were calculated as one sheet, it was 0.34 eV off against 0.42, a gain that rests on one laboratory's series, with only 5 of 14 large calculated changes measured at half their size or more. One more measured contact gave no result, as its relaxation didn't settle. A later comparison, with one spectrum each of MoSSe, WSSe, PtTe₂, phosphorene, arsenene and PbI₂ (such as that of Sakano et al.), was worse: their hole barriers were 0.38 eV off (0.73 for phosphorene), and a change of channel 0.41 eV, against 0.73 for predicting none. Beyond those, only the dichalcogenides of Mo and W, PtSe₂, InSe and GaSe were compared. The other properties, the metallic compounds and most of the other contacts weren't.", "properties": {"electron barrier": {"bar": "missed, with an error of 0.23 eV in a change of contact in spectra, against 0.20 for predicting no change, though it met the bar in devices and, over all the spectra, for a change of channel", "least_change_taken_as_resolved": "0.45 eV"}, "hole barrier": {"bar": "missed, with an error of 0.23 eV in a change of contact in spectra, against 0.20 for predicting no change, though it met the bar in devices and, over all the spectra, for a change of channel", "least_change_taken_as_resolved": "0.45 eV"}}, "failed": {"a barrier's change between two contacts, against spectra": "an error in a change of 0.23 eV, against a bar of 0.40 and 0.20 for predicting no change, though it beat that against devices"}}, "limits": "This is an ideal, clean and static contact to an undoped sheet, unlike a metal that is evaporated straight onto one. The free sheet's edges are moved rigidly, which leaves out the contact's screening of the gap and the mixing of their states. Barriers read from transistors can be far lower. Only pure Fe, Co and Ni have spin, and no charge density wave is looked for, though a contact's free top layer can relax into one. The sheet can shift one thin slab's work function by up to about 0.3 eV.", "caution": "Some of these results are doubtful; see the notes after them.", "definitions": "The electron barrier is the sheet's conduction edge less the Fermi level, and the hole barrier the Fermi level less its valence edge. The spacing is between the two facing planes of atoms. The work of separation parts the two without letting either relax.", "free_sheet": {"structure": "litharge type", "lattice_A": [3.755, 3.755], "ionisation_energy_eV": 6.131, "electron_affinity_eV": 2.143}, "values": {"electron_barrier_eV": 1.632, "hole_barrier_eV": 2.356, "work_function_of_slab_underside_eV": 3.73, "vacuum_level_change_on_adding_sheet_eV": 0.141, "rigid_work_of_separation_J_per_m2": 1.401, "spacing_between_outer_planes_A": 2.656}, "cells": [{"contact_thickness": "4 planes", "contact_strains": [0.0118, -0.0264], "area_A2": 140.99, "weight": 0.5, "values": {"electron_barrier_eV": 1.631, "hole_barrier_eV": 2.357, "work_function_of_slab_underside_eV": 3.738, "vacuum_level_change_on_adding_sheet_eV": 0.132, "rigid_work_of_separation_J_per_m2": 1.396, "spacing_between_outer_planes_A": 2.656}, "largest_force_eV_per_A": 0.028, "structure_from_learned_potential": {"cell_A": [[3.755, 11.265, 0.0], [-11.265, 3.755, 0.0], [0.0, 0.0, 26.758]], "symbols": ["Sn", "Sn", "O", "O", "Sn", "Sn", "O", "O", "Sn", "Sn", "O", "O", "Sn", "Sn", "O", "O", "Sn", "Sn", "O", "O", "Sn", "Sn", "O", "O", "Sn", "Sn", "O", "O", "Sn", "Sn", "O", "O", "Sn", "Sn", "O", "O", "Sn", "Sn", "O", "O", "Sc", "Sc", "Sc", "Sc", "Sc", "Sc", "Sc", "Sc", "Sc", "Sc", "Sc", "Sc", "Sc", "Sc", "Sc", "Sc", "Sc", "Sc", "Sc", "Sc", "Sc", "Sc", "Sc", "Sc", "Sc", "Sc", "Sc", "Sc", "Sc", "Sc", "Sc", "Sc", "Sc", "Sc", "Sc", "Sc", "Sc", "Sc", "Sc", "Sc", "Sc", "Sc", "Sc", "Sc", "Sc", "Sc", "Sc", "Sc", "Sc", "Sc", "Sc", "Sc", "Sc", "Sc", "Sc", "Sc", "Sc", "Sc", "Sc", "Sc"], "positions_A": [[-7.113, 12.45, 19.686], [-5.2, 14.344, 17.362], [-7.112, 14.333, 18.473], [-5.218, 12.454, 18.534], [-7.097, 16.212, 19.646], [-5.206, 18.092, 17.32], [-7.096, 18.085, 18.426], [-5.225, 16.21, 18.444], [-7.083, 19.941, 19.665], [-5.223, 21.823, 17.322], [-7.1, 21.818, 18.476], [-5.223, 19.959, 18.477], [-3.343, 12.464, 19.758], [-1.469, 14.322, 17.4], [-3.364, 14.334, 18.588], [-1.458, 12.465, 18.581], [-3.356, 16.23, 19.728], [-1.452, 18.111, 17.356], [-3.378, 18.095, 18.54], [-1.469, 16.216, 18.627], [-3.349, 19.967, 19.706], [-1.439, 21.881, 17.372], [-3.364, 21.85, 18.504], [-1.457, 19.966, 18.596], [0.414, 8.676, 19.69], [2.264, 10.567, 17.342], [0.411, 10.567, 18.536], [2.273, 8.692, 18.51], [0.426, 12.46, 19.727], [2.258, 14.343, 17.345], [0.43, 14.335, 18.559], [2.28, 12.461, 18.506], [0.408, 16.218, 19.748], [2.283, 18.049, 17.364], [0.447, 18.079, 18.561], [2.294, 16.199, 18.523], [0.418, 19.954, 19.741], [2.284, 21.82, 17.406], [0.433, 21.846, 18.595], [2.299, 19.949, 18.495], [0.783, 9.783, 14.756], [0.518, 6.505, 14.768], [0.285, 3.228, 14.764], [0.02, -0.063, 14.742], [-1.988, 11.475, 14.656], [-2.247, 8.238, 14.751], [-2.478, 5.001, 14.806], [-2.721, 1.764, 14.768], [-4.743, 13.194, 14.678], [-4.992, 9.938, 14.584], [-5.232, 6.701, 14.53], [-5.483, 3.458, 14.568], [-7.748, 11.701, 14.738], [-8.001, 8.444, 14.79], [-8.242, 5.19, 14.76], [-0.334, 8.177, 12.17], [-0.584, 4.923, 12.17], [-0.834, 1.669, 12.17], [2.67, 9.679, 12.17], [-3.087, 9.93, 12.17], [-3.338, 6.675, 12.17], [-3.588, 3.421, 12.17], [-0.083, 11.432, 12.17], [-5.841, 11.682, 12.17], [-6.091, 8.428, 12.17], [-6.342, 5.173, 12.17], [-2.837, 13.184, 12.17], [-8.845, 10.18, 12.17], [-9.095, 6.926, 12.17], [-9.346, 3.671, 12.17], [0.751, 9.763, 9.54], [0.501, 6.508, 9.54], [0.25, 3.254, 9.54], [0.0, 0.0, 9.54], [-2.003, 11.515, 9.54], [-2.253, 8.261, 9.54], [-2.503, 5.006, 9.54], [-2.754, 1.752, 9.54], [-4.756, 13.267, 9.54], [-5.006, 10.013, 9.54], [-5.257, 6.759, 9.54], [-5.507, 3.504, 9.54], [-7.76, 11.765, 9.54], [-8.01, 8.511, 9.54], [-8.261, 5.257, 9.54], [-0.334, 8.177, 7.0], [-0.584, 4.923, 7.0], [-0.834, 1.669, 7.0], [2.67, 9.679, 7.0], [-3.087, 9.93, 7.0], [-3.338, 6.675, 7.0], [-3.588, 3.421, 7.0], [-0.083, 11.432, 7.0], [-5.841, 11.682, 7.0], [-6.091, 8.428, 7.0], [-6.342, 5.173, 7.0], [-2.837, 13.184, 7.0], [-8.845, 10.18, 7.0], [-9.095, 6.926, 7.0], [-9.346, 3.671, 7.0]]}, "structure_after_dft": {"cell_A": [[3.755, 11.265, 0.0], [-11.265, 3.755, 0.0], [0.0, 0.0, 26.758]], "symbols": ["Sn", "Sn", "O", "O", "Sn", "Sn", "O", "O", "Sn", "Sn", "O", "O", "Sn", "Sn", "O", "O", "Sn", "Sn", "O", "O", "Sn", "Sn", "O", "O", "Sn", "Sn", "O", "O", "Sn", "Sn", "O", "O", "Sn", "Sn", "O", "O", "Sn", "Sn", "O", "O", "Sc", "Sc", "Sc", "Sc", "Sc", "Sc", "Sc", "Sc", "Sc", "Sc", "Sc", "Sc", "Sc", "Sc", "Sc", "Sc", "Sc", "Sc", "Sc", "Sc", "Sc", "Sc", "Sc", "Sc", "Sc", "Sc", "Sc", "Sc", "Sc", "Sc", "Sc", "Sc", "Sc", "Sc", "Sc", "Sc", "Sc", "Sc", "Sc", "Sc", "Sc", "Sc", "Sc", "Sc", "Sc", "Sc", "Sc", "Sc", "Sc", "Sc", "Sc", "Sc", "Sc", "Sc", "Sc", "Sc", "Sc", "Sc", "Sc", "Sc"], "positions_A": [[-7.075, 12.474, 19.684], [-5.167, 14.384, 17.333], [-7.084, 14.364, 18.48], [-5.194, 12.485, 18.504], [-7.079, 16.216, 19.661], [-5.17, 18.095, 17.332], [-7.085, 18.093, 18.453], [-5.181, 16.227, 18.489], [-7.079, 19.954, 19.655], [-5.199, 21.828, 17.332], [-7.083, 21.816, 18.464], [-5.182, 19.963, 18.499], [-3.321, 12.461, 19.724], [-1.443, 14.317, 17.378], [-3.32, 14.339, 18.583], [-1.44, 12.431, 18.546], [-3.313, 16.213, 19.742], [-1.451, 18.105, 17.391], [-3.324, 18.102, 18.594], [-1.438, 16.199, 18.609], [-3.319, 19.988, 19.721], [-1.441, 21.898, 17.352], [-3.344, 21.878, 18.525], [-1.448, 20.002, 18.576], [0.429, 8.68, 19.676], [2.308, 10.565, 17.344], [0.434, 10.54, 18.499], [2.308, 8.702, 18.531], [0.43, 12.436, 19.704], [2.298, 14.326, 17.342], [0.452, 14.31, 18.551], [2.292, 12.447, 18.518], [0.427, 16.2, 19.739], [2.273, 18.06, 17.355], [0.438, 18.085, 18.594], [2.284, 16.201, 18.496], [0.418, 19.976, 19.735], [2.289, 21.801, 17.363], [0.442, 21.848, 18.573], [2.294, 19.942, 18.5], [0.792, 9.742, 14.742], [0.56, 6.462, 14.726], [0.296, 3.176, 14.716], [0.043, -0.103, 14.721], [-2.001, 11.49, 14.633], [-2.214, 8.23, 14.717], [-2.454, 4.988, 14.768], [-2.724, 1.741, 14.758], [-4.742, 13.145, 14.668], [-4.986, 9.864, 14.592], [-5.248, 6.642, 14.569], [-5.524, 3.466, 14.578], [-7.722, 11.648, 14.74], [-7.988, 8.392, 14.764], [-8.248, 5.144, 14.754], [-0.334, 8.177, 12.164], [-0.584, 4.923, 12.164], [-0.834, 1.669, 12.164], [2.67, 9.679, 12.164], [-3.087, 9.93, 12.164], [-3.338, 6.675, 12.164], [-3.588, 3.421, 12.164], [-0.083, 11.432, 12.164], [-5.841, 11.682, 12.164], [-6.091, 8.428, 12.164], [-6.342, 5.173, 12.164], [-2.837, 13.184, 12.164], [-8.845, 10.18, 12.164], [-9.095, 6.926, 12.164], [-9.346, 3.671, 12.164], [0.751, 9.763, 9.56], [0.501, 6.508, 9.56], [0.25, 3.254, 9.56], [0.0, 0.0, 9.56], [-2.003, 11.515, 9.56], [-2.253, 8.261, 9.56], [-2.503, 5.006, 9.56], [-2.754, 1.752, 9.56], [-4.756, 13.267, 9.56], [-5.006, 10.013, 9.56], [-5.257, 6.759, 9.56], [-5.507, 3.504, 9.56], [-7.76, 11.765, 9.56], [-8.01, 8.511, 9.56], [-8.261, 5.257, 9.56], [-0.334, 8.177, 7.005], [-0.584, 4.923, 7.005], [-0.834, 1.669, 7.005], [2.67, 9.679, 7.005], [-3.087, 9.93, 7.005], [-3.338, 6.675, 7.005], [-3.588, 3.421, 7.005], [-0.083, 11.432, 7.005], [-5.841, 11.682, 7.005], [-6.091, 8.428, 7.005], [-6.342, 5.173, 7.005], [-2.837, 13.184, 7.005], [-8.845, 10.18, 7.005], [-9.095, 6.926, 7.005], [-9.346, 3.671, 7.005]]}}, {"contact_thickness": "5 planes", "contact_strains": [0.0118, -0.0264], "area_A2": 140.99, "weight": 0.5, "values": {"electron_barrier_eV": 1.633, "hole_barrier_eV": 2.355, "work_function_of_slab_underside_eV": 3.723, "vacuum_level_change_on_adding_sheet_eV": 0.149, "rigid_work_of_separation_J_per_m2": 1.405, "spacing_between_outer_planes_A": 2.656}, "largest_force_eV_per_A": 0.036, "structure_from_learned_potential": {"cell_A": [[3.755, 11.265, 0.0], [-11.265, 3.755, 0.0], [0.0, 0.0, 29.415]], "symbols": ["Sn", "Sn", "O", "O", "Sn", "Sn", "O", "O", "Sn", "Sn", "O", "O", "Sn", "Sn", "O", "O", "Sn", "Sn", "O", "O", "Sn", "Sn", "O", "O", "Sn", "Sn", "O", "O", "Sn", "Sn", "O", "O", "Sn", "Sn", "O", "O", "Sn", "Sn", "O", "O", "Sc", "Sc", "Sc", "Sc", "Sc", "Sc", "Sc", "Sc", "Sc", "Sc", "Sc", "Sc", "Sc", "Sc", "Sc", "Sc", "Sc", "Sc", "Sc", "Sc", "Sc", "Sc", "Sc", "Sc", "Sc", "Sc", "Sc", "Sc", "Sc", "Sc", "Sc", "Sc", "Sc", "Sc", "Sc", "Sc", "Sc", "Sc", "Sc", "Sc", "Sc", "Sc", "Sc", "Sc", "Sc", "Sc", "Sc", "Sc", "Sc", "Sc", "Sc", "Sc", "Sc", "Sc", "Sc", "Sc", "Sc", "Sc", "Sc", "Sc", "Sc", "Sc", "Sc", "Sc", "Sc", "Sc", "Sc", "Sc", "Sc", "Sc", "Sc", "Sc", "Sc", "Sc", "Sc"], "positions_A": [[-14.622, 16.198, 22.414], [-12.749, 18.057, 20.057], [-14.644, 18.071, 21.249], [-12.737, 16.202, 21.235], [-14.635, 19.969, 22.387], [-12.729, 21.845, 20.017], [-14.655, 21.836, 21.197], [-12.747, 19.955, 21.286], [-14.624, 23.706, 22.367], [-12.717, 25.614, 20.029], [-14.643, 25.586, 21.163], [-12.732, 23.702, 21.257], [-10.852, 16.198, 22.381], [-9.016, 18.083, 19.999], [-10.848, 18.072, 21.211], [-8.995, 16.201, 21.164], [-10.867, 19.953, 22.403], [-8.991, 21.79, 20.02], [-10.827, 21.816, 21.219], [-8.982, 19.937, 21.177], [-10.856, 23.692, 22.398], [-8.993, 25.559, 20.059], [-10.842, 25.582, 21.249], [-8.975, 23.69, 21.148], [-7.125, 12.433, 22.344], [-5.212, 14.327, 20.022], [-7.122, 14.318, 21.134], [-5.232, 12.434, 21.192], [-7.11, 16.197, 22.306], [-5.22, 18.08, 19.982], [-7.11, 18.069, 21.086], [-5.238, 16.196, 21.103], [-7.1, 19.925, 22.328], [-5.239, 21.806, 19.986], [-7.114, 21.804, 21.142], [-5.239, 19.942, 21.146], [-7.107, 23.685, 22.347], [-5.253, 25.574, 19.999], [-7.11, 25.573, 21.188], [-5.248, 23.698, 21.168], [0.78, 9.782, 17.411], [0.518, 6.502, 17.423], [0.284, 3.223, 17.42], [0.016, -0.069, 17.399], [-1.988, 11.482, 17.317], [-2.244, 8.241, 17.409], [-2.477, 5.002, 17.461], [-2.724, 1.763, 17.423], [-4.744, 13.196, 17.335], [-4.988, 9.941, 17.24], [-5.229, 6.706, 17.191], [-5.482, 3.463, 17.231], [-7.752, 11.696, 17.4], [-8.0, 8.439, 17.45], [-8.242, 5.189, 17.418], [-0.334, 8.177, 14.827], [-0.584, 4.923, 14.827], [-0.834, 1.669, 14.827], [2.67, 9.679, 14.827], [-3.087, 9.93, 14.827], [-3.338, 6.675, 14.827], [-3.588, 3.421, 14.827], [-0.083, 11.432, 14.827], [-5.841, 11.682, 14.827], [-6.091, 8.428, 14.827], [-6.342, 5.173, 14.827], [-2.837, 13.184, 14.827], [-8.845, 10.18, 14.827], [-9.095, 6.926, 14.827], [-9.346, 3.671, 14.827], [0.751, 9.763, 12.174], [0.501, 6.508, 12.174], [0.25, 3.254, 12.174], [0.0, 0.0, 12.174], [-2.003, 11.515, 12.174], [-2.253, 8.261, 12.174], [-2.503, 5.006, 12.174], [-2.754, 1.752, 12.174], [-4.756, 13.267, 12.174], [-5.006, 10.013, 12.174], [-5.257, 6.759, 12.174], [-5.507, 3.504, 12.174], [-7.76, 11.765, 12.174], [-8.01, 8.511, 12.174], [-8.261, 5.257, 12.174], [-0.334, 8.177, 9.544], [-0.584, 4.923, 9.544], [-0.834, 1.669, 9.544], [2.67, 9.679, 9.544], [-3.087, 9.93, 9.544], [-3.338, 6.675, 9.544], [-3.588, 3.421, 9.544], [-0.083, 11.432, 9.544], [-5.841, 11.682, 9.544], [-6.091, 8.428, 9.544], [-6.342, 5.173, 9.544], [-2.837, 13.184, 9.544], [-8.845, 10.18, 9.544], [-9.095, 6.926, 9.544], [-9.346, 3.671, 9.544], [0.751, 9.763, 7.0], [0.501, 6.508, 7.0], [0.25, 3.254, 7.0], [0.0, 0.0, 7.0], [-2.003, 11.515, 7.0], [-2.253, 8.261, 7.0], [-2.503, 5.006, 7.0], [-2.754, 1.752, 7.0], [-4.756, 13.267, 7.0], [-5.006, 10.013, 7.0], [-5.257, 6.759, 7.0], [-5.507, 3.504, 7.0], [-7.76, 11.765, 7.0], [-8.01, 8.511, 7.0], [-8.261, 5.257, 7.0]]}, "structure_after_dft": {"cell_A": [[3.755, 11.265, 0.0], [-11.265, 3.755, 0.0], [0.0, 0.0, 29.415]], "symbols": ["Sn", "Sn", "O", "O", "Sn", "Sn", "O", "O", "Sn", "Sn", "O", "O", "Sn", "Sn", "O", "O", "Sn", "Sn", "O", "O", "Sn", "Sn", "O", "O", "Sn", "Sn", "O", "O", "Sn", "Sn", "O", "O", "Sn", "Sn", "O", "O", "Sn", "Sn", "O", "O", "Sc", "Sc", "Sc", "Sc", "Sc", "Sc", "Sc", "Sc", "Sc", "Sc", "Sc", "Sc", "Sc", "Sc", "Sc", "Sc", "Sc", "Sc", "Sc", "Sc", "Sc", "Sc", "Sc", "Sc", "Sc", "Sc", "Sc", "Sc", "Sc", "Sc", "Sc", "Sc", "Sc", "Sc", "Sc", "Sc", "Sc", "Sc", "Sc", "Sc", "Sc", "Sc", "Sc", "Sc", "Sc", "Sc", "Sc", "Sc", "Sc", "Sc", "Sc", "Sc", "Sc", "Sc", "Sc", "Sc", "Sc", "Sc", "Sc", "Sc", "Sc", "Sc", "Sc", "Sc", "Sc", "Sc", "Sc", "Sc", "Sc", "Sc", "Sc", "Sc", "Sc", "Sc", "Sc"], "positions_A": [[-14.601, 16.198, 22.364], [-12.727, 18.053, 20.016], [-14.604, 18.075, 21.222], [-12.722, 16.17, 21.181], [-14.594, 19.949, 22.382], [-12.73, 21.838, 20.03], [-14.603, 21.838, 21.236], [-12.72, 19.933, 21.25], [-14.6, 23.724, 22.364], [-12.721, 25.629, 19.998], [-14.626, 25.614, 21.169], [-12.728, 23.737, 21.223], [-10.851, 16.174, 22.34], [-8.985, 18.066, 19.977], [-10.829, 18.047, 21.189], [-8.987, 16.186, 21.154], [-10.853, 19.936, 22.378], [-9.008, 21.799, 19.991], [-10.843, 21.821, 21.234], [-8.996, 19.94, 21.132], [-10.86, 23.711, 22.376], [-8.994, 25.539, 19.999], [-10.838, 25.584, 21.215], [-8.986, 23.68, 21.134], [-7.092, 12.458, 22.325], [-5.183, 14.365, 19.975], [-7.099, 14.349, 21.12], [-5.211, 12.465, 21.149], [-7.095, 16.204, 22.296], [-5.18, 18.08, 19.969], [-7.1, 18.08, 21.08], [-5.197, 16.211, 21.126], [-7.094, 19.936, 22.289], [-5.212, 21.812, 19.97], [-7.097, 21.799, 21.1], [-5.196, 19.945, 21.136], [-7.096, 23.683, 22.311], [-5.217, 25.57, 19.982], [-7.092, 25.543, 21.136], [-5.216, 23.706, 21.167], [0.785, 9.749, 17.378], [0.55, 6.471, 17.363], [0.286, 3.184, 17.355], [0.036, -0.094, 17.361], [-2.002, 11.5, 17.273], [-2.22, 8.241, 17.359], [-2.462, 4.997, 17.406], [-2.728, 1.746, 17.394], [-4.744, 13.159, 17.303], [-4.989, 9.88, 17.231], [-5.252, 6.662, 17.207], [-5.524, 3.48, 17.218], [-7.732, 11.661, 17.38], [-8.0, 8.404, 17.407], [-8.25, 5.158, 17.388], [-0.334, 8.177, 14.807], [-0.584, 4.923, 14.807], [-0.834, 1.669, 14.807], [2.67, 9.679, 14.807], [-3.087, 9.93, 14.807], [-3.338, 6.675, 14.807], [-3.588, 3.421, 14.807], [-0.083, 11.432, 14.807], [-5.841, 11.682, 14.807], [-6.091, 8.428, 14.807], [-6.342, 5.173, 14.807], [-2.837, 13.184, 14.807], [-8.845, 10.18, 14.807], [-9.095, 6.926, 14.807], [-9.346, 3.671, 14.807], [0.751, 9.763, 12.219], [0.501, 6.508, 12.219], [0.25, 3.254, 12.219], [0.0, 0.0, 12.219], [-2.003, 11.515, 12.219], [-2.253, 8.261, 12.219], [-2.503, 5.006, 12.219], [-2.754, 1.752, 12.219], [-4.756, 13.267, 12.219], [-5.006, 10.013, 12.219], [-5.257, 6.759, 12.219], [-5.507, 3.504, 12.219], [-7.76, 11.765, 12.219], [-8.01, 8.511, 12.219], [-8.261, 5.257, 12.219], [-0.334, 8.177, 9.581], [-0.584, 4.923, 9.581], [-0.834, 1.669, 9.581], [2.67, 9.679, 9.581], [-3.087, 9.93, 9.581], [-3.338, 6.675, 9.581], [-3.588, 3.421, 9.581], [-0.083, 11.432, 9.581], [-5.841, 11.682, 9.581], [-6.091, 8.428, 9.581], [-6.342, 5.173, 9.581], [-2.837, 13.184, 9.581], [-8.845, 10.18, 9.581], [-9.095, 6.926, 9.581], [-9.346, 3.671, 9.581], [0.751, 9.763, 7.033], [0.501, 6.508, 7.033], [0.25, 3.254, 7.033], [0.0, 0.0, 7.033], [-2.003, 11.515, 7.033], [-2.253, 8.261, 7.033], [-2.503, 5.006, 7.033], [-2.754, 1.752, 7.033], [-4.756, 13.267, 7.033], [-5.006, 10.013, 7.033], [-5.257, 6.759, 7.033], [-5.507, 3.504, 7.033], [-7.76, 11.765, 7.033], [-8.01, 8.511, 7.033], [-8.261, 5.257, 7.033]]}}], "notes_on_the_results": {"notes": ["the sheet is chemically bound, by over 1 J/m², so mixed states may lie in its gap, and the barriers only say where the free sheet's edges would lie"]}, "run_times": ["starting structure from the learned potential PET-MAD, 2 runs (100 to 115 atoms): 46 to 57 s each on 16 vCPUs (AMD EPYC).", "r²SCAN+rVV10 relaxation in our DFT code, 2 runs (100 to 115 atoms): 317 to 448 s each on 60 vCPUs (Intel Xeon).", "r²SCAN+rVV10 single point in our DFT code, 2 runs (100 to 115 atoms): 368 to 387 s each on 60 vCPUs (AMD EPYC).", "r²SCAN+rVV10 single points on the whole and its two parts in our DFT code, 2 runs (100 to 115 atoms): 166 to 332 s each on 60 vCPUs (AMD EPYC, Intel Xeon)."]}